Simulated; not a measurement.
{"formula": "La2RhCu", "space_group": "P2_1/m", "property": "relaxed structure and formation energy", "method": {"name": "r²SCAN", "program": "dft", "known_error": "On alloys and other crystals with few anions or none in our tests, it missed measured formation enthalpies by 0.05 eV per atom and volumes by 1.5% on average. Its competing phases and elements may have used one too. Put on one zero, their energies agreed within 0.13 meV per atom in nine of ten, but about one magnetic run in fifty ended in another state."}, "notes": ["A learned potential took the relaxation's first steps, and DFT finished it. No distortion of lower symmetry was looked for, except any that an order of spins or orbitals brings, so the crystal may be unstable against one.", "The hull is built from a list of measured and predicted phases of these elements, in the same method. Most of those were relaxed by a learned potential and then loosely by DFT, which in a few left the potential's cell as it was.", "In our tests the cohesive energies of 22 transition metals missed by 0.4 eV per atom on average, and a compound carries its elements' errors in proportion.", "The states at the Fermi level are averaged over about 0.1 eV.", "A label such as La1 counts that element's sites, in the structure's order.", "The formation energy is relative to double hcp La, fcc Rh and fcc Cu."], "values": {"formation_energy_eV_per_atom": -0.495, "energy_above_hull_meV_per_atom": 16, "cohesive_energy_eV_per_atom": 4.79, "band_gap_eV": 0.0, "states_at_fermi_level_per_eV_per_atom": 0.74, "unenhanced_sommerfeld_coefficient_mJ_per_K2_per_mol_of_atoms": 1.75, "density_g_per_cm3": 7.57, "volume_Å3_per_atom": 24.35, "magnetic_order": "none", "dimensions_of_bonding": 3, "is_polar": false, "nearest_neighbours_Å": {"Rh–Cu": 2.83, "La–Rh": 2.99, "La–Cu": 3.01}, "neighbours": {"La1": "3 Cu (1 at 3.01 and 2 at 3.11 Å), 4 Rh (2 at 3.03, 1 at 3.05 and 1 at 3.25 Å) and 7 La (2 at 3.77, 2 at 3.83 and 3 at 3.89 Å)", "La2": "3 Rh (2 at 2.99 and 1 at 3.09 Å), 4 Cu (1 at 3.03, 2 at 3.07 and 1 at 3.22 Å) and 8 La at 3.70 to 4.06 Å", "Rh": "2 Cu at 2.83 Å and 7 La at 2.99 to 3.25 Å", "Cu": "2 Rh at 2.83 Å and 7 La at 3.01 to 3.22 Å"}, "lowest_mixture_of_other_formulas": [{"formula": "LaCu2", "space_group": "P6/mmm", "share_of_atoms": 0.375, "formation_energy_eV_per_atom": -0.195, "structure_is_from": "the Materials Project"}, {"formula": "La5Rh3", "space_group": "P-1", "share_of_atoms": 0.333, "formation_energy_eV_per_atom": -0.67, "structure_is_from": "Alexandria"}, {"formula": "La4Rh3", "space_group": "I-43d", "share_of_atoms": 0.292, "formation_energy_eV_per_atom": -0.736, "structure_is_from": "the Materials Project"}], "energy_above_that_mixture_meV_per_atom": 16}, "structure": {"cell": {"a": 5.883, "b": 4.453, "c": 7.945, "beta": 110.63}, "sites": [["La", "2e", 0.2236, 0.25, 0.4376], ["La", "2e", 0.2321, 0.25, 0.9288], ["Rh", "2e", 0.6693, 0.25, 0.2865], ["Cu", "2e", 0.6466, 0.25, 0.787]], "relaxed_in": "r²SCAN", "before_relaxation": {"source": "a calculated one from the Alexandria database", "space_group": "P2_1/m", "cell": {"a": 5.894, "b": 4.479, "c": 7.97, "beta": 110.11}, "sites": [["La", "2e", 0.2234, 0.25, 0.437], ["La", "2e", 0.2315, 0.25, 0.9289], ["Rh", "2e", 0.6692, 0.25, 0.2873], ["Cu", "2e", 0.6483, 0.25, 0.7867]]}}, "notes_on_the_results": {"notes": ["Learned potentials relaxed some other structures of this formula and put them higher, and DFT didn't calculate them. The nearest is in space group Fm-3m, and is estimated to lie about 75 meV per atom higher.", "The relaxed crystal is itself among the listed phases, one from Alexandria.", "No lower state came from starting with parallel or opposed spins."]}, "run_times": {"relaxation_and_ground_state": ["The learned potential PET-MAD, first guess at the structure, which DFT may not use (8 atoms): 16 s on 4 vCPUs (AMD EPYC).", "r²SCAN single point, 18 runs: from 13 s (8 atoms, 200 k-points, light settings) to 2.7 min (16 atoms, 100 k-points, spin-polarised, light settings) on 4 vCPUs, summing to 12 min.", "r²SCAN relaxation (8 atoms, 210 k-points, 8 steps): 56 s on 4 vCPUs (Intel Xeon Platinum 8488C).", "r²SCAN single point with band energies (8 atoms, 240 k-points, bands at 324 k-points): 27 s on 4 vCPUs (AMD EPYC 9R05).", "Together these used 56 vCPU-minutes."]}}